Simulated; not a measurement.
{"formula": "Na2UO3(TeO3)", "space_group": "R3", "property": "refractive index and optical absorption", "method": {"name": "r²SCAN by independent particles, moved to HSE06's gap, without excitons, local fields, phonons or spin–orbit coupling", "program": "dft", "known_error": "In our tests on 54 crystals with direct gaps over 1.2 eV, it missed the refractive index measured below the gap by 3% on average, while Abbe numbers were about a quarter too high, and absorption near the edge was often only half the measured."}, "notes": ["The onsets share the error of HSE06's gap. In our three tests on gaps that end in an empty f level, HSE06 without spin–orbit coupling lay 0 to 1.1 eV above the measured optical gap.", "The remaining notes are on the crystal's structure and ground state.", "Where empty 5f levels set the gap, that in r²SCAN can be far narrower than a hybrid functional's, and we haven't tested it against measurement.", "With spin–orbit coupling a gap in r²SCAN is usually too narrow, so it needn't be nearer the real one than the gap without."], "caution": "Some of these results are doubtful; see the notes after them.", "structure": {"cell": {"a": 5.808, "c": 14.416}, "sites": [["Na", "3a", 0, 0, 0], ["Na", "3a", 0, 0, 0.4914], ["U", "3a", 0, 0, 0.226], ["Te", "3a", 0, 0, 0.7182], ["O", "9b", 0.0848, 0.3551, 0.3083], ["O", "9b", 0.0806, 0.7082, 0.8099]], "relaxed_in": "r²SCAN", "starting_structure": "a calculated one from the Alexandria database"}, "values": {"refractive_index_at_long_wavelengths": 2.24, "electronic_permittivity": 5.0, "refractive_index_at_589_nm": 2.39, "refractive_index_at_589_nm_by_polarisation": {"across c": 2.41, "along c": 2.36}, "birefringence_at_long_wavelengths": 0.035, "birefringence_at_589_nm": 0.048, "abbe_number": null, "onset_of_direct_absorption_at_1_per_μm_eV": 3.09, "onset_above_band_gap_eV": 0.65, "onset_of_direct_absorption_at_10_per_μm_eV": 3.18, "direct_absorption_at_589_nm_per_μm": 0, "efficiency_of_an_ideal_solar_cell_0.5_μm_thick_by_direct_absorption_percent": 7.0}, "ground_state": {"method": "r²SCAN", "program": "dft", "energy_above_hull_meV_per_atom": 106, "magnetic_order": "none"}, "notes_on_the_results": {"notes": ["Every transition is moved up by 1.29 eV, which makes the least direct gap 2.44 eV, as in HSE06. That is also its band gap.", "The transition across r²SCAN's least direct gap, at Γ, is forbidden or nearly so: its Kane energy 2|p|²/m is under 0.01 eV. The first transition at that point whose mean Kane energy is 1 eV or more lies 1.65 eV higher.", "Direct absorption that is under 1 per μm, but can still matter in a thick piece, begins at the least direct gap of 2.44 eV.", "The polarisations' onsets lie close together: their spread, from where one reaches 1 per μm to where all do, is 0.04 eV.", "Up to 9 eV, the mean ε₂, smoothed by 0.1 eV, has peaks of 5.5 at 3.5 eV, 7.0 at 4.2 eV and 5.3 at 6.3 eV.", "The mean index rises by 0.1716 from 656 to 486 nm, for an Abbe number of 8.1, which doesn't count, since the crystal absorbs at or near those wavelengths.", "Sunlight (AM1.5G) offers 7.0 mA/cm² above the band gap of 2.44 eV, of which a film 500 nm thick on a mirror, with no reflection at its front, absorbs 3.6. With only the radiative loss of a perfect absorber with that gap, a film's efficiency would be 7.0%. That is as uncertain as the absorption near the edge.", "The shift exceeds the gap that it corrects, so the strength of the absorption near the edge is uncertain. With an empty 5f shell, the real absorption can begin far under HSE06's gap. UO₃'s begins about 1 eV under it (Wei et al., Chem. Sci. 16, 6744, 2025), and uranyl salts absorb from 2.5 eV (Skrodzki et al., Sci. Rep. 8, 11629, 2018), though our HSE06 gives UO₂F₂ a gap of 5.0 eV. If p, d or f levels of uranium and Te form a band edge, spin–orbit coupling mixes them, which can brighten a weak or forbidden transition, though not one that parity forbids. r²SCAN misplaces the f levels of uranium, so the transitions from or to them are unreliable.", "Spin–orbit coupling, which is left out, narrows the least direct gap by 0.15 eV, and may move the onsets by as much."]}, "run_times": {"this_property": ["HSE06 single point with band energies (10 atoms, 5×5×5 k-mesh, bands at 4 k-points): 85 s on 16 vCPUs (Intel Xeon).", "r²SCAN single point with independent-particle optics (10 atoms, 5×5×5 k-mesh, 85 bands, k·p interpolation between the k-points): 48 s on 4 vCPUs (Intel Xeon).", "r²SCAN single point with independent-particle optics (10 atoms, 5×5×5 k-mesh, 1 k-point for the optics, 26 empty bands): 31 s on 4 vCPUs (Intel Xeon).", "Together these used 28 vCPU-minutes."]}}